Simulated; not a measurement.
{"formula": "Sr2In12Ga", "space_group": "P4/nbm", "property": "orbital make-up of the electronic states", "method": {"name": "r²SCAN, with Löwdin's projections of the states", "program": "our DFT code", "known_error": "In our tests on 61 crystals, our DFT code and VASP agreed within 0.05 eV on a centre and 1 point on a share nine times in ten, but another choice of orbitals often changes a share by 10 to 60% of itself, and typically moves a centre by 0.1 eV, or by 0.3 for an early metal's d and 0.7 for a metal's p."}, "notes": ["Our DFT code projects the states on free atoms' orbitals, made orthogonal by Löwdin's method, and our own script averages over energy, so counts and shares are approximate.", "A shell's centre is the mean energy of the middle 80% of its filled states, over all its element's atoms, and its marks are the means around their 10% and 90% points. Its count includes its share of the bonds, so a formally empty shell has one too.", "Energies are from the Fermi level, and states are counted down to −17 eV. A shell may have gaps between its marks, so its centre is a mean and needn't be a level. Weight in a distant band can pull a mark far out, and the centre too.", "Densities of states are of both spins, and are converged to about 5%, except beside narrow peaks and in dips. Those at the Fermi level are averaged over about 0.1 eV, so beside a steep edge they take in its tail.", "The rest of the states lies in shells that aren't named, such as most elements' outer s, or in no orbital, as between the atoms. Most metals' empty p shells aren't projected on, so their neighbours' counts and shares take in part of that weight.", "The empty d shell of Sr is projected on for the shares, and not for the counts.", "The d shell of Sr is wide enough to take in part of the neighbours' states, so its weight at the Fermi level can be too high.", "These states are calculated without spin–orbit coupling, which would split In 5p."], "structure": {"origin_choice": 2, "cell": {"a": 6.968, "c": 17.324}, "sites": [["Sr", "4h", 0.75, 0.25, 0.2483], ["In", "4g", 0.25, 0.25, 0.1816], ["In", "4g", 0.25, 0.25, 0.3444], ["In", "8m", 0.0001, 0.9999, 0.0871], ["In", "8m", 0.0825, 0.9175, 0.5698], ["Ga", "2c", 0.75, 0.25, 0]], "relaxed_in": "r²SCAN", "starting_structure": "a calculated one from the Alexandria database"}, "values": {"filled_shells": {"In 5s": {"electrons_per_atom": 1.2, "centre_eV": -5.46, "lower_mark_eV": -8.6, "upper_mark_eV": -1.7}, "In 5p": {"electrons_per_atom": 2.1, "centre_eV": -3.05, "lower_mark_eV": -7.4, "upper_mark_eV": -0.6}, "Ga 4s": {"electrons_per_atom": 1.1, "centre_eV": -6.43, "lower_mark_eV": -9.8, "upper_mark_eV": -1.8}, "Ga 4p": {"electrons_per_atom": 2.2, "centre_eV": -3.84, "lower_mark_eV": -8.0, "upper_mark_eV": -0.7}}, "states_at_the_fermi_level_per_eV_per_atom": 0.24, "mean_states_per_eV_per_atom_in_ranges_from_the_fermi_level": {"−1.5 to 0 eV": 0.43, "−0.3 to 0 eV": 0.31, "0 to 0.3 eV": 0.24, "0 to 1.5 eV": 0.43}, "shares_at_the_fermi_level_percent": {"In 5p": 60, "In 5s": 17, "Sr 4d": 11, "Ga 4p": 7, "Ga 4s": 2, "the rest": 3}, "states_at_the_fermi_level_per_eV_per_atom_of_its_element": {"Sr 4d": 0.2, "In 5s": 0.052, "In 5p": 0.18, "Ga 4s": 0.072, "Ga 4p": 0.24}}, "ground_state": {"method": "r²SCAN", "program": "our DFT code", "energy_above_hull_meV_per_atom": 10, "magnetic_order": "none"}, "notes_on_the_results": {"notes": ["Within 1.5 eV of the Fermi level the density of states, per eV and atom and averaged over about 0.1 eV, is highest (0.60) at +1.10 eV. Within 1.5 eV of the Fermi level it is lowest (0.23) at +0.20 eV."]}, "run_times": {"this_property": ["Our DFT code, r²SCAN single point with density of states, 2 runs (30 atoms, 75 k-points, 400-point k-mesh for the density of states): 7.1 to 8.3 min each on 16 vCPUs (Intel Xeon).", "Of these, the runs added for the analysis of the shells (methods run: r²SCAN) used 2.2 vCPU-hours.", "Of these, the runs added for the analysis of the Fermi level (methods run: r²SCAN) used 1.9 vCPU-hours.", "A calculation may also rest on runs that weren't added for it."]}}